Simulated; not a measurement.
{"formula": "LaY12Co6", "space_group": "Im-3", "property": "magnetic ground state among collinear orders", "method": {"name": "r²SCAN", "program": "dft", "known_error": "On metals of V to Ni other than oxides and halides in our tests, it told rightly whether a magnet has a net moment or is an antiferromagnet in 82 of 96, made strong magnets' net moments 14% too large on average, and gave moments to 13 of 22 that have no magnetic order. Its competing phases and elements may have used any of our builds. Put on one zero, their energies agreed within 0.13 meV per atom in nine of ten, but about one magnetic run in fifty ended in another state."}, "notes": ["The moments are spins alone, and a site's is that within a sphere whose radius is about 0.4 of its atom's shortest bond.", "The polarisation is averaged over about 0.1 eV.", "Moments that are too large can reverse the polarisation's sign, as they do in iron.", "r²SCAN puts the magnetic metals Cr, Fe and Co too low in energy beside many of their compounds, so one that has been made can seem unstable, most of all where that element is among its competing phases.", "In our tests r²SCAN made most magnetic metals' net moments too large, a few by over half. A weak moment can be several times too large, and even a large one may not be real."], "caution": "Some of these results are doubtful; see the notes after them.", "structure": {"cell": {"a": 9.912}, "sites": [["La", "2a", 0, 0, 0], ["Y", "24g", 0, 0.1918, 0.3118], ["Co", "12e", 0.1102, 0, 0.5]], "relaxed_in": "r²SCAN", "starting_structure": "a calculated one from the Alexandria database"}, "values": {"magnetic_order": "ferromagnetic", "kind_of_order_is_decided_in_this_method": true, "net_moment_μB_per_formula_unit": 2.79, "magnetisation_T": 0.067, "site_moments_μB": {"La": 0.47, "Y": -0.1, "Co": 1.0}, "spin_polarisation_at_fermi_level_percent": 29, "list_of_orders": [{"order": "parallel spins", "energy_meV_per_magnetic_atom": 0}, {"order": "spins opposed in 1/3 of the Co–Co pairs at 4.02 Å (0.1 μB on La)", "energy_meV_per_magnetic_atom": 3.9}, {"order": "spins opposed in 2/3 of the Co–Co pairs at 4.02 Å and 1/3 of the Co–La pairs at 6.28 Å (0.2 μB on La)", "energy_meV_per_magnetic_atom": 16.3}]}, "ground_state": {"method": "r²SCAN", "program": "dft", "energy_above_hull_meV_per_atom": 77}, "notes_on_the_results": {"notes": ["By their coarse meshes of k-points, the list's energies can be several meV off.", "This is the lowest state found from 14 collinear starts. The list's distances and energies, per Co, are from rougher runs with fewer k-points, on the structure relaxed from parallel spins. With the two compared states relaxed and with the full k-points, the best other state lies 6.3 meV per Co higher. The list leaves out further states, from +18.9 up."]}}